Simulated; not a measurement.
{"formula": "Ba2Pd5Ge4", "space_group": "Fmmm", "property": "orbital make-up of the electronic states", "method": {"name": "r²SCAN, with Löwdin's projections of the states", "program": "our DFT code", "known_error": "In our tests on 61 crystals, our DFT code and VASP agreed within 0.05 eV on a centre and 1 point on a share nine times in ten, but another choice of orbitals often changes a share by 10 to 60% of itself, and typically moves a centre by 0.1 eV, or by 0.3 for an early metal's d and 0.7 for a metal's p."}, "notes": ["Our DFT code projects the states on free atoms' orbitals, made orthogonal by Löwdin's method, and our own script averages over energy, so counts and shares are approximate.", "A shell's centre is the mean energy of the middle 80% of its filled states, over all its element's atoms, and its marks are the means around their 10% and 90% points. Its count includes its share of the bonds, so a formally empty shell has one too.", "Energies are from the Fermi level, and states are counted down to −12 eV, or −17 for Ba 5p, Ge 4s and Ge 4p. A shell may have gaps between its marks, so its centre is a mean and needn't be a level. Weight in a distant band can pull a mark far out, and the centre too.", "Densities of states are of both spins, and are converged to about 5%, except beside narrow peaks and in dips. Those at the Fermi level are averaged over about 0.1 eV, so beside a steep edge they take in its tail.", "The rest of the states lies in shells that aren't named, such as most elements' outer s, or in no orbital, as between the atoms. Most metals' empty p shells aren't projected on, so their neighbours' counts and shares take in part of that weight.", "The empty d shell of Ba is projected on for the shares, and not for the counts.", "The d shell of Ba is wide enough to take in part of the neighbours' states, so its weight at the Fermi level can be too high.", "These states are calculated without spin–orbit coupling, which would split Ba 5p."], "structure": {"cell": {"a": 6.113, "b": 11.022, "c": 13.973}, "sites": [["Ba", "8i", 0, 0, 0.3599], ["Pd", "4a", 0, 0, 0], ["Pd", "8e", 0.25, 0.25, 0], ["Pd", "8f", 0.25, 0.25, 0.25], ["Ge", "16m", 0, 0.1615, 0.1265]], "relaxed_in": "r²SCAN", "starting_structure": "a calculated one from the Alexandria database"}, "values": {"filled_shells": {"Ba 5p": {"electrons_per_atom": 6.0, "centre_eV": -13.86, "lower_mark_eV": -14.1, "upper_mark_eV": -13.3}, "Pd 4d": {"electrons_per_atom": 9.3, "centre_eV": -3.43, "lower_mark_eV": -5.0, "upper_mark_eV": -1.9}, "Ge 4s": {"electrons_per_atom": 1.5, "centre_eV": -8.91, "lower_mark_eV": -10.2, "upper_mark_eV": -3.1}, "Ge 4p": {"electrons_per_atom": 3.0, "centre_eV": -3.16, "lower_mark_eV": -5.6, "upper_mark_eV": -0.5}}, "states_at_the_fermi_level_per_eV_per_atom": 0.48, "mean_states_per_eV_per_atom_in_ranges_from_the_fermi_level": {"−1.5 to 0 eV": 0.46, "−0.3 to 0 eV": 0.45, "0 to 0.3 eV": 0.5, "0 to 1.5 eV": 0.43}, "shares_at_the_fermi_level_percent": {"Ge 4p": 42, "Pd 4d": 25, "Ba 5d": 20, "Ge 4s": 4, "the rest": 9}, "states_at_the_fermi_level_per_eV_per_atom_of_its_element": {"Ba 5d": 0.52, "Pd 4d": 0.27, "Ge 4s": 0.059, "Ge 4p": 0.56}}, "ground_state": {"method": "r²SCAN", "program": "our DFT code", "energy_above_hull_meV_per_atom": 54, "magnetic_order": "none"}, "notes_on_the_results": {"notes": ["Within 1.5 eV of the Fermi level the density of states, per eV and atom and averaged over about 0.1 eV, is highest (0.73) at −0.55 eV. It stays above half of that from −1.03 to +1.03 eV. Within 1.5 eV of the Fermi level it is lowest (0.29) at −1.15 eV.", "The remaining notes are on the crystal's structure and ground state.", "The crystal lies 54 meV per atom above another structure of this formula, a measured one (COD 7029960) in space group Cmce."]}, "run_times": {"this_property": ["Our DFT code, r²SCAN single point with density of states, 2 runs (11 atoms, 7×7×7 k-mesh, 13×13×13 k-mesh for the density of states): 42 to 63 s each on 16 vCPUs (Intel Xeon).", "Of these, the runs added for the analysis of the shells (methods run: r²SCAN) used 17 vCPU-minutes.", "Of these, the runs added for the analysis of the Fermi level (methods run: r²SCAN) used 11 vCPU-minutes.", "A calculation may also rest on runs that weren't added for it."]}}